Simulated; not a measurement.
{"formula": "LuPt2Si2", "space_group": "I4/mmm", "property": "electric field gradients and quadrupole couplings", "method": {"name": "r²SCAN", "program": "dft", "known_error": "These runs use's own PAW data, which differ from the ground state's."}, "notes": ["The gradients are for atoms at rest. Vzz is the tensor's principal value of largest size. A coupling is the size of eQVzz/h, for the isotope's tabulated quadrupole moment Q (Stone, IAEA, INDC(NDS)-0833, 2021).", "Spin–orbit coupling is left out, which can move the gradients at and beside Lu and Pt. In our tests it moved some heavy elements' by next to nothing, and Bi's in Bi₂Se₃ by over half.", "We haven't compared a gradient at Pt with measurement, so the known error doesn't cover it."], "caution": "Some of these results are doubtful; see the notes after them.", "values": {"sites": {"Lu": {"Vzz_1e21_V_per_m2": -2.93, "asymmetry": 0.0, "isotope": "175Lu", "quadrupole_coupling_size_MHz": 247, "highest_NQR_line_MHz": 53.0}, "Pt": {"Vzz_1e21_V_per_m2": -3.66, "asymmetry": 0.0, "Vzz_axis": "along c"}, "Si": {"Vzz_1e21_V_per_m2": -0.51, "asymmetry": 0.0}}}, "structure": {"cell": {"a": 4.141, "c": 9.752}, "sites": [["Lu", "2a", 0, 0, 0], ["Pt", "4d", 0, 0.5, 0.25], ["Si", "4e", 0, 0, 0.3828]], "relaxed_in": "r²SCAN", "starting_structure": "a calculated one from the Materials Project"}, "ground_state": {"method": "r²SCAN", "program": "dft", "energy_above_hull_meV_per_atom": 62, "magnetic_order": "none"}, "notes_on_the_results": {"notes": ["By Löwdin's projections in the DFT code, Pt's d orbitals hold 9.01 electrons, and dxy + dx²−y² − (dxz + dyz)/2 − dz² is +0.01, with z along the axis of Vzz. These counts move charge from anions to cations, so they compare only between sites with like neighbours, and to about 0.03 electron. A positive imbalance makes Vzz more positive, but uneven p orbitals, which aren't counted, often outweigh it.", "The gradient at Pt is what is left of large parts that cancel.", "At Lu and Si, a coarser mesh of k-points may change the gradient by up to a quarter, or by 0.04 × 10²¹ V/m² where it is small.", "The remaining notes are on the crystal's structure and ground state.", "The crystal lies 62 meV per atom above another structure of this formula, one built by analogy with a form of ErPt₂Si₂, in space group P4/nmm."]}, "run_times": {"this_property": ["r²SCAN single point with electric field gradients (5 atoms, 4,800 k-points): 76 s on 4 vCPUs (Intel Xeon).", "r²SCAN single point with electric field gradients on a coarser k-mesh as a check (5 atoms, 2,025 k-points): 17 s on 4 vCPUs (Intel Xeon).", "r²SCAN single point (5 atoms, 1,125 k-points): 14 s on 4 vCPUs (AMD EPYC).", "Together these used 7.1 vCPU-minutes."]}}